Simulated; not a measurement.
{"formula": "Ni3IrSi2", "space_group": "Pmc2_1", "property": "Mössbauer parameters", "of": {"nucleus": "193Ir"}, "method": {"name": "r²SCAN", "program": "dft", "known_error": "These runs use's own PAW data, which differ from the ground state's."}, "notes": ["Spin–orbit coupling is left out, which can move the gradients at and beside Ir. In our tests it moved some heavy elements' by next to nothing, and Bi's in Bi₂Se₃ by over half.", "Where the asymmetry is near 1, the signs and Vzz's axis say little."], "values": {"sites": {"Ir": {"isomer_shift_mm_per_s": -0.94, "quadrupole_splitting_mm_per_s": 0.31, "Vzz_1e21_V_per_m2": 1.74, "asymmetry": 0.95, "Vzz_axis": "along a"}}}, "structure": {"cell": {"a": 3.64, "b": 6.907, "c": 5.519}, "sites": [["Ni", "2a", 0, 0.0705, 0], ["Ni", "2a", 0, 0.3009, 0.3968], ["Ni", "2b", 0.5, 0.1877, 0.6908], ["Ir", "2b", 0.5, 0.4262, 0.0794], ["Si", "2a", 0, 0.3742, 0.7948], ["Si", "2b", 0.5, 0.119, 0.29]], "relaxed_in": "r²SCAN", "starting_structure": "a calculated one from the Alexandria database"}, "ground_state": {"method": "r²SCAN", "program": "dft", "energy_above_hull_meV_per_atom": 0, "magnetic_order": "none"}, "notes_on_the_results": {"notes": ["The parameters are for atoms at rest. Velocities are for the γ ray of 73 keV. The splitting has the sign of eQVzz, for the ground level's tabulated quadrupole moment Q of +751 mb (Stone, IAEA, INDC(NDS)-0833, 2021).", "At Ir, a coarser mesh of k-points changes the quadrupole splitting by 0.01 mm/s.", "By Löwdin's projections in the DFT code, Ir's d orbitals hold 8.18 electrons, and dxy + dx²−y² − (dxz + dyz)/2 − dz² is −0.05, with z along the axis of Vzz. These counts move charge from anions to cations, so they compare only between sites with like neighbours, and to about 0.03 electron. A positive imbalance makes Vzz more positive, but uneven p orbitals, which aren't counted, often outweigh it.", "The isomer shift is against Ir metal, from the density at the nucleus by a straight line that is fitted to the measured shifts of 7 sites. So few sites make the known error itself unsure, and five of them are complex ions, which we calculated in salts of our own choice."]}, "run_times": {"this_property": ["r²SCAN single point with electric field gradients (12 atoms, 1,344 k-points): 77 s on 4 vCPUs (Intel Xeon).", "r²SCAN single point with electric field gradients on a coarser k-mesh as a check (12 atoms, 660 k-points): 92 s on 4 vCPUs (Intel Xeon).", "r²SCAN single point (12 atoms, 660 k-points): 86 s on 4 vCPUs (AMD EPYC).", "Together these used 17 vCPU-minutes."]}}